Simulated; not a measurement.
{"formula": "Sr2HfS4", "space_group": "P2_1/m", "property": "band gap", "method": {"name": "HSE06, without phonons or spin–orbit coupling, but for the values that name the coupling", "program": "dft", "known_error": "In our tests on 150 semiconductors to which it gave 1 to 4 eV, HSE06 missed the measured gap by 0.3 eV on average, and was up to about 1 eV too narrow in ionic ones."}, "notes": ["The change that spin–orbit coupling makes to the gap is from HSE06 made self-consistent with it.", "Coordinates of k are in the reciprocal axes of the conventional cell."], "caution": "The crystal's structure or ground state is in some doubt; see the notes after the results.", "values": {"band_gap_eV": 3.37, "gap_type": "direct", "valence_top_at": "zone-boundary point k = (0.5, 0, 0)", "conduction_bottom_at": "zone-boundary point k = (0.5, 0, 0)", "least_direct_gap_eV": 3.37, "band_gap_with_spin_orbit_eV": 3.37, "least_direct_gap_with_spin_orbit_eV": 3.37}, "structure": {"cell": {"a": 6.989, "b": 6.869, "c": 8.274, "beta": 108.07}, "sites": [["Sr", "2e", 0.2079, 0.25, 0.0518], ["Sr", "2e", 0.2556, 0.25, 0.5614], ["Hf", "2e", 0.7543, 0.25, 0.1937], ["S", "2e", 0.5559, 0.25, 0.3778], ["S", "2e", 0.5635, 0.25, 0.9038], ["S", "4f", 0.0064, 0.0065, 0.7436]], "relaxed_in": "r²SCAN+rVV10", "starting_structure": "a calculated one from the Alexandria database"}, "ground_state": {"method": "r²SCAN+rVV10", "program": "dft", "energy_above_hull_meV_per_atom": 142, "band_gap_eV": 2.8, "band_gap_with_spin_orbit_eV": 2.8, "magnetic_order": "none"}, "notes_on_the_results": {"notes": ["The remaining notes are on the crystal's structure and ground state.", "Another structure of this formula, one from Alexandria in space group Pbam, lies 112 meV per atom below the crystal."]}, "run_times": {"this_property": ["HSE06 single point with band energies, 2 runs (14 atoms): 14 s (12 k-points, bands at 1 k-point) and 22 s (24 k-points, bands at 2 k-points) on 16 vCPUs (AMD EPYC).", "HSE06+SOC single point with band energies (14 atoms, 12 k-points, bands at 1 k-point): 38 s on 32 vCPUs (AMD EPYC).", "Together these used 30 vCPU-minutes."]}}